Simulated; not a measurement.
{"formula": "Na3ThPu2Se6", "space_group": "C2/m", "property": "electric field gradients and quadrupole couplings", "method": {"name": "r²SCAN+rVV10", "program": "dft", "known_error": "In our tests on 74 crystals, none a known magnet or with a U, 83 quadrupole couplings lay typically 10% from the measured ones, but small ones can be far off, and in four salts with nearly degenerate d orbitals Fe's Mössbauer splittings were mostly 1.6 to 3 times too large."}, "notes": ["The gradients are for atoms at rest. Vzz is the tensor's principal value of largest size. A coupling is the size of eQVzz/h, for the isotope's tabulated quadrupole moment Q (Stone, IAEA, INDC(NDS)-0833, 2021). A site's number counts its element's sites in the structure's order.", "Spin–orbit coupling is left out, which can move the gradients at and beside Th and Pu. In our tests it moved some heavy elements' by next to nothing, and Bi's in Bi₂Se₃ by over half.", "We haven't compared a gradient at Th with measurement, so the known error doesn't cover it.", "The gradients are those of the magnetic state, whose order, uneven filling of the orbitals or slight distortion can give a site a gradient or an asymmetry that the structure's symmetry forbids. Where it makes a site's atoms differ, the largest is given. An NQR line leaves out the hyperfine field of that order, which would split it.", "The remaining notes are on the crystal's structure and ground state.", "A partly filled 5f shell has several states in r²SCAN, and a calculation can end in one that is up to 0.1 eV per atom above the lowest, with another gap and another ranking of the magnetic orders. In our tests, r²SCAN's volumes for metals with moments on plutonium ran from 6% too small to 10% too large.", "The ground state's moments on plutonium are the spins alone, without the orbital moments that spin–orbit coupling brings. The real moments on plutonium, and their order, may be quite different, and in many such metals they vanish.", "r²SCAN+rVV10 can give a metal moments that are too large, or that the real one lacks, and can choose the wrong order."], "caution": "Some of these results are doubtful; see the notes after them.", "values": {"sites": {"Na1": {"Vzz_1e21_V_per_m2": 0.15, "asymmetry": 0.62, "Vzz_axis": "towards a neighbouring Se", "isotope": "23Na", "quadrupole_coupling_size_MHz": 0.379, "highest_NQR_line_MHz": 0.201}, "Na2": {"Vzz_1e21_V_per_m2": -0.11, "asymmetry": 0.14, "Vzz_axis": "towards a neighbouring Se", "isotope": "23Na", "quadrupole_coupling_size_MHz": 0.276, "highest_NQR_line_MHz": 0.139}, "Th": {"Vzz_1e21_V_per_m2": 6.01, "asymmetry": 0.06, "isotope": "229Th", "quadrupole_coupling_size_MHz": 452, "highest_NQR_line_MHz": 136}, "Pu": {"Vzz_1e21_V_per_m2": null}, "Se1": {"Vzz_1e21_V_per_m2": -0.88, "asymmetry": 0.25}, "Se2": {"Vzz_1e21_V_per_m2": -1.26, "asymmetry": 0.27}}}, "structure": {"cell": {"a": 7.348, "b": 12.794, "c": 7.272, "beta": 109.82}, "sites": [["Na", "2a", 0, 0, 0], ["Na", "4g", 0, 0.3314, 0], ["Th", "2d", 0, 0.5, 0.5], ["Pu", "4h", 0, 0.1666, 0.5], ["Se", "4i", 0.2501, 0, 0.7386], ["Se", "8j", 0.2439, 0.336, 0.74]], "relaxed_in": "r²SCAN+rVV10", "starting_structure": "a calculated one from the Alexandria database"}, "ground_state": {"method": "r²SCAN+rVV10", "program": "dft", "energy_above_hull_meV_per_atom": 8, "magnetic_order": "ferromagnetic", "kind_of_order_is_decided_in_this_method": false}, "notes_on_the_results": {"notes": ["In 10²¹ V/m², Vzz comes out as +9.79 (asymmetry 0.12) at Pu. That isn't given as a value, since the f shell may be partly filled, and this calculation can't be relied on for which of its orbitals are filled.", "At Th, Se1 and Se2, a coarser mesh of k-points may change the gradient by up to a quarter, or by 0.04 × 10²¹ V/m² where it is small.", "The remaining notes are on the crystal's structure and ground state.", "The magnetic order is undecided, since the lowest states are too close to rank with confidence.", "The ground state's Fermi level lies about 0.1 eV above a gap of about 0.3 eV, with 1 electron between them for every 12 atoms. DFT can miss strong correlation in the 5f bands of plutonium, so the real states at the Fermi level may be quite different."]}, "run_times": {"this_property": ["r²SCAN+rVV10 single point with electric field gradients (12 atoms, 600 k-points, spin-polarised): 5.4 min on 32 vCPUs (AMD EPYC).", "r²SCAN+rVV10 single point with electric field gradients (12 atoms, 288 k-points, spin-polarised): 3.0 min on 16 vCPUs (Intel Xeon).", "Together these used 3.7 vCPU-hours."]}}